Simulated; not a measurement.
{"title": "A matched pair for the selective deposition of Ru: RuO₄, with benzotriazole as the inhibitor, on Ru(0001) and on SiO₂", "precursor": "RuO₄ [ruthenium tetroxide]", "inhibitor": "benzotriazole", "co-reactant": "H₂ [hydrogen]", "series": ["Selective deposition: RuO₄ [ruthenium tetroxide], after each inhibitor, on two surfaces. The first is bare Ru(0001), and the second is amorphous SiO₂ with 4.1 OH per nm²"], "method": "Plane-wave PAW DFT, on periodic slabs. Learned potentials quenched any glass and proposed the poses and paths, and r²SCAN+rVV10 refined the lowest, so it gives the structures, bond lengths and charges. The other functionals' energies are single points on those structures, with hybrids only where the slab has a gap. A lower pose or path may exist, and only a few sorts of first reaction were searched. On a layer those were up to three sorts at what is left of the surface, and one attack on the inhibitor.", "known_errors": "Such calculations failed our test of whether they predict a measured selectivity. A kinetic rule, which we fixed beforehand, turned their energies into a call of growth on one surface, on the other, or with no selectivity. It was right for 22 of 50 published cases (44%), where always saying “no selectivity” is right for 25. Of the 25 selective cases it got 6 and had 3 backwards, and it called 9 of the other 25 selective. Where all the functionals agreed it was right for 19 of 38. On 24 further cases it got 11, as does that same guess. This tests the slabs, the energies and that rule together, and says nothing of any one energy's accuracy. The simpler comparisons of rates that are given here weren't tested themselves, and neither they nor the methods' agreement should be read as a forecast of whether or where a film grows. Each surface is one small, ideal patch, which is taken to stay as it is. A rate is that of the most reactive site that was found, however scarce, so a face with few such sites can seem as reactive as one with many. Steps, grain boundaries, dirt, later reactions, the precursor's decomposition in the gas and the growth of nuclei are left out, so a ratio of first steps' rates isn't a film's selectivity. This method's transition states missed our check against measurements: r²SCAN+rVV10 put 18 of 19, mostly of small molecules on silicon and metals, lower against the gas than experiments do, and was off by 0.38 eV on average (76% of their mean size, or 3.7 decades in a rate at 250 °C), and rev-vdW-DF2 by 0.30 eV (59%). A second check judged r²SCAN+rVV10's mean errors by pass marks that we fixed beforehand. Its measurements are mostly of small molecules, and its desorptions mostly of weakly bound ones, near 200 K. The 55 free-energy barriers to desorption from metals were 22% off, mostly too high, which passes, but is no better than guessing one value for all (rev-vdW-DF2 was 30% off, mostly too low, and misses). Without Au and Ag r²SCAN+rVV10's error is 32%, which would miss. The 31 on bare oxides and graphite were 18% off, which passes (rev-vdW-DF2 was 29% off, and misses). The 20 prefactors of desorption were 1.5 decades off, mostly too high, which only just passes, but is no better than guessing one value for all. The 16 free-energy barriers to a first reaction on metals were 26% off, mostly too low, which misses (rev-vdW-DF2 was 26% off, mostly too low, and misses). The 14 free-energy barriers to a layer's decomposition on metals were 51% off, mostly too high, which misses, and is no better than guessing one value for all (rev-vdW-DF2 was 50% off, and misses). The worst was four times too high, in a perfect layer that left its fragments no free site, and 3 more layers gave no value. The 10 chances that a precursor reacts at a collision were 4.2 decades off, too high in 8, which misses, and is no better than guessing one value for all (rev-vdW-DF2 was 4.0 decades off, too high in 8, and misses). About half of those references are our estimates from the dose that saturates a face, whereas the calculation is for its best site. The 12 chances that H₂ or CH₄ reacts at a collision with a metal were 1.6 decades off, too high in 12, which passes (rev-vdW-DF2 was 1.0 decades off, too high in 10, and passes). The 43 full layers' densities were 27% off, which misses. On metals the outcome was right for 42 of 43 molecules that react on heating, and 18 of 27 that leave whole, which misses. Another 5 of its slowest cases hadn't ended. No rate was checked for a precursor of Mo, Ru or Hf, on a native oxide, or for any precursor on a layer. The SiO₂ slab isn't in its lowest form. The values here count from the slab as it was prepared, unless they say otherwise.", "definitions": "Energies are electronic ones, in eV, with no zero-point term. A binding energy, a top and a reaction energy count from the surface and the molecule apart, and are negative where they lie lower. A reaction's top is its highest saddle, or what stands in for one, and its products may lie higher still. Its barrier is that top above the whole molecule's bound state, as it's given. No barrier was searched between that state and the gas or a path's start, so the desorption barrier is taken as the binding's size. A reaction's values are those of the site where its path was followed, and its product may lie lower at another. A table of the fastest reaction's rates takes each method's own fastest at each temperature. But on a layer each reaction's way in from the gas was followed too, and gives the top where it's the harder step. A layer's loss counts from the intact layer, with any co-reactant apart. It's that of one of the better-held molecules, so a weaker one may go sooner, and the last ones later. A method that has no value for it is given r²SCAN+rVV10's in the fates. Those and the uptakes are a freshly dosed layer's, before any co-reactant. A star marks what is bound to the surface, and ·H a molecule or ligand that has taken up a hydrogen.", "rates": {"about": "Rates are by transition-state theory, from each named method's energies on r²SCAN+rVV10's structures, with a value for each temperature. The spread is the range of the methods' logarithms. rev-vdW-DF2 and optB88-vdW are close kin, so their agreement shows little. Gases are ideal, with their translation, rigid rotation, symmetry number and spin. Calculated vibrations are r²SCAN+rVV10's harmonic ones, of the whole molecule and of the surface's light atoms that it engages. A small imaginary one counts as real, and any under 50 cm⁻¹ is raised to that. Vibrations from the clean face are r²SCAN+rVV10's harmonic ones for the same sort of state without the inhibitor, so they leave out any entropy that crowding takes. Estimated vibrations come from a rule of ours, which turns a gas's rigid motions into soft vibrations and is fitted to calculated ones, so their prefactors are only typical ones. On 919 calculated states, most of them outside that fit, it misses the free energy's thermal part by 12% on average (about 13-fold in a rate at 280 °C), and by far more with bulky ligands, so it's shifted to match a like calculated state where there is one. Every site is taken to cover 0.2 nm², to match the calculated one, to ignore its neighbours and to trap each molecule that strikes it while it's empty. Desorption follows from that by detailed balance. “At once” marks a constant over kT/h, about 10¹³ s⁻¹, where this theory fails and no spread is given. A reaction's rate is how fast an unreacted site is converted for good, if that were its only reaction. A product can fall back until its by-product leaves, or until a further step uses it up, which is assumed to take a second. Only the time that a site spends unreacted is counted, so a rate can exceed that step's. A reaction with no barrier, whose product lies below the bound molecule, is taken straight from the gas, with no wait as that molecule, so its rate is an upper limit. A layer's group that leaves as a molecule counts as lost only once it's in the gas. An H atom that splits off an arriving molecule on a metal is assumed not to return. The rate includes the wait for a molecule, so it can't exceed the collisions, and methods that all reach that limit may still differ on the barrier. Tunnelling, other conformers and a weakly bound molecule's free gliding are left out, so the spread isn't the whole error. These are single steps on an ideal face, and not rates of growth.", "celsius": [150, 250, 350], "pressures_Pa": {"precursor": 10, "inhibitor": 100, "co-reactant": 100}}, "surfaces": {"Ru(0001)": {"is": "bare Ru(0001)", "work_function_eV": {"r²SCAN+rVV10": 5.15}}, "SiO₂": {"is": "amorphous SiO₂ with 4.1 OH per nm²", "note": "This is one patch of 1.5 nm² of one glass, whose sites differ from each other and from other patches'. It has strained small rings, and hollows about 5 Å deep.", "slab's_band_edges_from_the_vacuum_eV": {"r²SCAN+rVV10": {"highest_filled": -8.15, "lowest_empty": -1.93}, "HSE06-D3(BJ)": {"highest_filled": -9.09, "lowest_empty": -1.75}}}}, "precursor_on_the_clean_surfaces": {"Ru(0001)": {"cell": "1.01 nm², 64 atoms before the gas, 3×3 k-points and 540 eV", "doubts": ["Some of these results are doubtful; see the notes after them."], "whole_molecule": {"held_by": "9 bonds between its O and the face's Ru and 1 bond between its Ru and the face's Ru", "shortest_distances_Å": {"its O to the face's Ru": 2.13, "its Ru to the face's Ru": 2.78}, "its_most_stretched_bond": "Ru–O, by 17%", "bader_charge_of_the_bound_molecule_e": -1.9, "binding_energy_eV": {"r²SCAN+rVV10": -4.76, "rev-vdW-DF2": -4.09, "optB88-vdW": -4.15, "spread": "0.67 eV (14%)"}, "vibrations": "calculated", "desorption": {"log10_prefactor_per_second_at_250_C": 16.8, "log10_rate_constant_per_second": {"r²SCAN+rVV10": [-39.2, -28.5, -21.2], "rev-vdW-DF2": [-31.1, -21.9, -15.7], "optB88-vdW": [-31.9, -22.5, -16.2], "spread": [8.1, 6.6, 5.5]}}}, "fastest_reaction_by_r²SCAN+rVV10_at_250_C": {"equation": "RuO₄ → RuO₃* + O*", "doubts": ["Some of these results are doubtful; see the notes after them."], "sort": "scission of its Ru–O bond", "lengths_at_its_top_Å": {"Ru–O, parting": 2.31}, "bader_charge_of_the_gas's_atoms_at_its_end_e": -2.4, "barrier_eV": "Its top lies below the bound state that is given.", "top_eV": {"r²SCAN+rVV10": -5.26, "rev-vdW-DF2": -4.54, "optB88-vdW": -4.56, "spread": "0.72 eV (14%)"}, "reaction_energy_eV": {"r²SCAN+rVV10": -5.64, "rev-vdW-DF2": -4.83, "optB88-vdW": -4.86, "spread": "0.81 eV (14%)"}, "vibrations": "calculated", "notes_on_the_results": {"doubts": ["One of its bonds parts where no saddle was located, so its saddle is that of another stage.", "Its reaction energy is that of a lower form of the product, to which no way was calculated."]}}, "log10_rate_of_the_fastest_reaction_per_site_per_second": {"r²SCAN+rVV10": [4.3, 4.3, 4.2], "rev-vdW-DF2": [4.3, 4.3, 4.2], "optB88-vdW": [4.3, 4.3, 4.2], "spread": [0.0, 0.0, 0.0]}, "notes_on_the_results": {"doubts": ["The search for poses also met a reacted state (RuO₄ → RuO₂* + O* + O*) at about -6.7 eV in r²SCAN+rVV10, below the bound molecule and every product on the surface that is given. No path to it is given, so the molecule may be held more firmly than these values and rates suggest.", "One of its paths starts from a minimum at about -5.3 eV in r²SCAN+rVV10, which lies below the bound molecule but wasn't counted as whole. A molecule that settles there is held more firmly, and may face higher barriers, than is given."]}}, "SiO₂": {"cell": "1.45 nm², 101 atoms before the gas, 1×1 k-points and 540 eV", "whole_molecule": {"held_by": "no bond or hydrogen bond, going by distances", "shortest_distances_Å": {"its Ru to the face's O": 3.24}, "bader_charge_of_the_bound_molecule_e": -0.02, "binding_energy_eV": {"r²SCAN+rVV10": -0.64, "rev-vdW-DF2": -0.49, "optB88-vdW": -0.7, "HSE06-D3(BJ)": -0.7, "ωB97M-V": -0.62, "spread": "0.21 eV (33%)"}, "vibrations": "calculated", "desorption": {"log10_prefactor_per_second_at_250_C": 15.2, "log10_rate_constant_per_second": {"r²SCAN+rVV10": [8.9, 10.1, 10.9], "rev-vdW-DF2": [10.6, 11.5, 12.1], "optB88-vdW": [8.2, 9.5, 10.4], "HSE06-D3(BJ)": [8.2, 9.6, 10.5], "ωB97M-V": [9.1, 10.3, 11.1], "spread": [2.4, 2.0, 1.7]}}}, "fastest_reaction_by_r²SCAN+rVV10_at_250_C": {"equation": "O–H* + RuO₄ → O–RuO₃(OH)*", "doubts": ["Some of these results are doubtful; see the notes after them."], "sort": "addition of the face's O–H to its oxo ligand", "lengths_at_its_top_Å": {"O–H, parting": 1.39, "H–O, forming": 1.07, "Ru–O, forming": 2.22}, "bader_charge_of_the_gas's_atoms_at_its_end_e": -0.1, "barrier_eV": {"r²SCAN+rVV10": 1.28, "rev-vdW-DF2": 1.2, "optB88-vdW": 1.24, "HSE06-D3(BJ)": 1.5, "ωB97M-V": 1.59, "spread": "0.39 eV (30%)"}, "top_eV": {"r²SCAN+rVV10": 0.64, "rev-vdW-DF2": 0.71, "optB88-vdW": 0.53, "HSE06-D3(BJ)": 0.81, "ωB97M-V": 0.97, "spread": "0.44 eV (69%)"}, "reaction_energy_eV": {"r²SCAN+rVV10": 0.51, "rev-vdW-DF2": 0.62, "optB88-vdW": 0.41, "HSE06-D3(BJ)": 0.64, "ωB97M-V": 0.67, "spread": "0.26 eV (51%)"}, "vibrations": "calculated", "log10_prefactor_per_second_at_250_C": 11.0, "notes_on_the_results": {"doubts": ["By r²SCAN+rVV10 at 250 °C its product mostly falls back, so its rate rests on the assumed further step, and would be higher if that is quicker."]}}, "log10_rate_of_the_fastest_reaction_per_site_per_second": {"r²SCAN+rVV10": [-19.1, -17.8, -16.9], "rev-vdW-DF2": [-20.4, -18.8, -17.7], "optB88-vdW": [-17.9, -16.8, -16.0], "HSE06-D3(BJ)": [-20.7, -19.1, -17.9], "ωB97M-V": [-21.1, -19.4, -18.2], "spread": [3.2, 2.6, 2.2]}}}, "inhibitor_on_the_clean_surfaces": {"Ru(0001)": {"cell": "1.01 nm², 64 atoms before the gas, 3×3 k-points and 510 eV", "whole_molecule": {"held_by": "3 bonds between its N and the face's Ru and 6 bonds between its C and the face's Ru", "shortest_distances_Å": {"its N to the face's Ru": 2.11, "its C to the face's Ru": 2.19}, "its_most_stretched_bond": "N–N, by 10%", "bader_charge_of_the_bound_molecule_e": -0.93, "binding_energy_eV": {"r²SCAN+rVV10": -3.14, "rev-vdW-DF2": -2.73, "optB88-vdW": -2.46, "spread": "0.68 eV (22%)"}, "vibrations": "calculated", "desorption": {"log10_prefactor_per_second_at_250_C": 19.4, "log10_rate_constant_per_second": {"r²SCAN+rVV10": [-18.5, -11.2, -6.3], "rev-vdW-DF2": [-13.5, -7.2, -3.0], "optB88-vdW": [-10.3, -4.6, -0.8], "spread": [8.2, 6.6, 5.5]}}}, "fastest_reaction_by_r²SCAN+rVV10_at_250_C": {"equation": "benzotriazole → C₆H₅N₃*, with its ring open", "doubts": ["Some of these results are doubtful; see the notes after them."], "sort": "scission of its N–N bond", "lengths_at_its_top_Å": {"N–N, parting": 1.95}, "bader_charge_of_the_gas's_atoms_at_its_end_e": -1.55, "barrier_eV": {"r²SCAN+rVV10": 0.22, "rev-vdW-DF2": 0.16, "optB88-vdW": 0.12, "spread": "0.10 eV (45%)"}, "top_eV": {"r²SCAN+rVV10": -2.93, "rev-vdW-DF2": -2.57, "optB88-vdW": -2.34, "spread": "0.59 eV (20%)"}, "reaction_energy_eV": {"r²SCAN+rVV10": -4.64, "rev-vdW-DF2": -4.07, "optB88-vdW": -3.76, "spread": "0.88 eV (19%)"}, "vibrations": "calculated", "log10_prefactor_per_second_at_250_C": 13.4, "notes_on_the_results": {"doubts": ["Its reaction energy is that of a lower form of the product, to which no way was calculated."]}}, "log10_rate_of_the_fastest_reaction_per_site_per_second": {"r²SCAN+rVV10": [5.4, 5.3, 5.3], "rev-vdW-DF2": [5.4, 5.3, 5.3], "optB88-vdW": [5.4, 5.3, 5.3], "spread": [0.0, 0.0, 0.0]}, "other_reactions": [{"equation": "benzotriazole → C₆H₄N₃* + H*, by N–H scission", "doubts": ["Some of these results are doubtful; see the notes after them."], "r²SCAN+rVV10": {"reaction_energy_eV": -3.74}, "notes_on_the_results": {"doubts": ["Its reaction energy is that of a lower form of the product, to which no way was calculated."]}}, {"equation": "benzotriazole → C₆H₄N₃* + H*, by C–H scission", "r²SCAN+rVV10": {"top_eV": -2.23, "reaction_energy_eV": -2.91}}]}, "SiO₂": {"cell": "1.45 nm², 101 atoms before the gas, 1×1 k-points and 540 eV", "whole_molecule": {"held_by": "2 hydrogen bonds between its N and the face's H", "shortest_distances_Å": {"its N to the face's H": 1.7}, "bader_charge_of_the_bound_molecule_e": 0.1, "binding_energy_eV": {"r²SCAN+rVV10": -1.44, "rev-vdW-DF2": -1.39, "optB88-vdW": -1.66, "HSE06-D3(BJ)": -1.55, "ωB97M-V": -1.43, "spread": "0.27 eV (19%)"}, "vibrations": "calculated", "desorption": {"log10_prefactor_per_second_at_250_C": 18.7, "log10_rate_constant_per_second": {"r²SCAN+rVV10": [2.7, 5.8, 7.9], "rev-vdW-DF2": [3.4, 6.4, 8.3], "optB88-vdW": [0.2, 3.7, 6.1], "HSE06-D3(BJ)": [1.4, 4.8, 7.0], "ωB97M-V": [2.9, 5.9, 8.0], "spread": [3.2, 2.7, 2.2]}}}, "fastest_reaction_by_r²SCAN+rVV10_at_250_C": {"equation": "OH* + benzotriazole → C₆H₄N₃* + H₂O", "sort": "condensation of its N–H with the face's O–H group", "lengths_at_its_top_Å": {"N–H, parting": 1.22, "Si–O, parting": 1.82, "H–O, forming": 1.28, "Si–N, forming": 1.91}, "barrier_eV": {"r²SCAN+rVV10": 1.35, "rev-vdW-DF2": 1.3, "optB88-vdW": 1.41, "HSE06-D3(BJ)": 1.45, "ωB97M-V": 1.49, "spread": "0.19 eV (14%)"}, "top_eV": {"r²SCAN+rVV10": -0.09, "rev-vdW-DF2": -0.09, "optB88-vdW": -0.25, "HSE06-D3(BJ)": -0.1, "ωB97M-V": 0.06, "spread": "0.31 eV"}, "reaction_energy_with_the_by_product_in_the_gas_eV": {"r²SCAN+rVV10": 0.19, "rev-vdW-DF2": 0.13, "optB88-vdW": -0.02, "HSE06-D3(BJ)": 0.1, "ωB97M-V": 0.19, "spread": "0.21 eV (111%)"}, "desorption_barrier_of_the_by_product_eV": {"r²SCAN+rVV10": 0.6, "rev-vdW-DF2": 0.55, "optB88-vdW": 0.6, "HSE06-D3(BJ)": 0.57, "ωB97M-V": 0.56, "spread": "0.05 eV (8%)"}, "vibrations": "calculated", "log10_prefactor_per_second_at_250_C": 12.7}, "log10_rate_of_the_fastest_reaction_per_site_per_second": {"r²SCAN+rVV10": [-2.5, -0.2, -0.2], "rev-vdW-DF2": [-1.8, -0.1, -0.2], "optB88-vdW": [-3.2, -0.2, 1.0], "HSE06-D3(BJ)": [-3.7, -0.7, -0.1], "ωB97M-V": [-4.2, -1.6, -1.4], "spread": [2.4, 1.5, 2.4]}, "other_reactions": [{"equation": "benzotriazole → C₆H₄N₃* + H*, by N–H scission, opening one of the face's Si–O bonds", "r²SCAN+rVV10": {"reaction_energy_eV": -0.47}, "notes_on_the_results": {"doubts": ["At 250 °C its product mostly falls back."]}}]}}, "inhibitor_layers": {"Ru(0001)": {"form": "a layer of C₆H₅N₃ from benzotriazole, held by N–Ru and C–Ru bonds (benzotriazole → C₆H₅N₃*)", "molecules_in_the_cell": 3, "molecules_per_nm2": 1.9, "height_Å": 3.2, "bonds_to_the_face": {"C–Ru": {"for_each_molecule": 4.3, "mean_Å": 2.31}, "N–Ru": {"for_each_molecule": 6.0, "mean_Å": 2.07}}, "share_of_the_face_hidden_from_above": 0.8, "widest_opening_from_above_Å": 3.4, "widest_opening_with_one_missing_Å": 5.8, "energy_of_adding_the_first_eV": {"r²SCAN+rVV10": -4.78, "rev-vdW-DF2": -4.21, "optB88-vdW": -3.9, "spread": "0.88 eV (18%)"}}, "SiO₂": {"form": "a layer of C₆H₄N₃ from benzotriazole, held by N–Si bonds, in place of some of the face's OH (benzotriazole + OH* → C₆H₄N₃* + H₂O)", "molecules_in_the_cell": 3, "molecules_per_nm2": 2.1, "height_Å": 3.6, "bonds_to_the_face": {"N–Si": {"for_each_molecule": 1.0, "mean_Å": 1.79}}, "hydrogen_bonds": {"the face's O–H to its N": {"for_each_molecule": 1.0, "mean_Å": 1.79}}, "share_of_the_face_hidden_from_above": 0.64, "widest_opening_from_above_Å": 4.7, "widest_opening_with_one_missing_Å": 5.4, "face's_protons_left_in_the_cell": {"O–H": 3}, "energy_of_adding_the_first_eV": {"r²SCAN+rVV10": 0.12, "rev-vdW-DF2": 0.11, "optB88-vdW": -0.05, "HSE06-D3(BJ)": 0.04, "ωB97M-V": 0.16, "spread": "0.21 eV (175%)"}, "loss_by_heat": {"equation": "C₆H₄N₃* + H* → benzotriazole", "doubts": ["Some of these results are doubtful; see the notes after them."], "top_eV": {"r²SCAN+rVV10": 1.81, "rev-vdW-DF2": 1.76, "optB88-vdW": 1.8, "HSE06-D3(BJ)": 1.97, "ωB97M-V": 1.84, "spread": "0.21 eV (12%)"}, "note": "In r²SCAN+rVV10 its top is crossed far faster than this, and the rate is set by the escape of what leaves.", "reaction_energy_with_the_by_product_adsorbed_eV": {"r²SCAN+rVV10": 1.84, "rev-vdW-DF2": 1.77, "optB88-vdW": 1.77, "HSE06-D3(BJ)": 1.94, "ωB97M-V": 1.64, "spread": "0.30 eV (16%)"}, "reaction_energy_with_the_by_product_in_the_gas_eV": {"r²SCAN+rVV10": 2.76, "rev-vdW-DF2": 2.63, "optB88-vdW": 2.88, "HSE06-D3(BJ)": 2.94, "ωB97M-V": 2.63, "spread": "0.31 eV (11%)"}, "vibrations": "calculated", "log10_rate_per_molecule_per_second": {"r²SCAN+rVV10": [-13.6, -7.5, -3.4], "rev-vdW-DF2": [-12.1, -6.3, -2.4], "optB88-vdW": [-15.0, -8.6, -4.4], "HSE06-D3(BJ)": [-15.7, -9.3, -4.9], "ωB97M-V": [-12.1, -6.3, -2.4], "spread": [3.6, 3.0, 2.5]}, "notes_on_the_results": {"doubts": ["One of its bonds parts where no saddle was located, so its saddle is that of another stage.", "The layer is crowded, in that its weakest molecule gains 0.4 eV less than a lone one in r²SCAN+rVV10. Any one molecule's loss can relieve that, so a fast loss may only thin the layer."]}}, "loss_by_H₂": {"equation": "C₆H₄N₃* + H₂ → benzotriazole + H*", "doubts": ["Some of these results are doubtful; see the notes after them."], "top_eV": {"r²SCAN+rVV10": 1.48, "rev-vdW-DF2": 1.49, "optB88-vdW": 1.57, "HSE06-D3(BJ)": 1.46, "ωB97M-V": 1.64, "spread": "0.18 eV (12%)"}, "reaction_energy_with_the_by_product_in_the_gas_eV": {"r²SCAN+rVV10": 1.02, "rev-vdW-DF2": 0.92, "optB88-vdW": 1.16, "HSE06-D3(BJ)": 0.94, "ωB97M-V": 0.97, "spread": "0.24 eV (24%)"}, "vibrations": "calculated", "log10_rate_per_molecule_per_second": {"r²SCAN+rVV10": [-15.0, -11.5, -9.1], "rev-vdW-DF2": [-15.2, -11.7, -9.3], "optB88-vdW": [-16.1, -12.4, -9.8], "HSE06-D3(BJ)": [-14.9, -11.4, -9.0], "ωB97M-V": [-16.9, -13.1, -10.4], "spread": [2.0, 1.7, 1.4]}, "notes_on_the_results": {"doubts": ["The layer is crowded, in that its weakest molecule gains 0.4 eV less than a lone one in r²SCAN+rVV10. Any one molecule's loss can relieve that, so a fast loss may only thin the layer."]}}, "notes_on_the_results": {"doubts": ["At 200 °C, with the inhibitor at 100 Pa and what it gives off at 0.1 Pa, this layer's free energy is about 0.7 eV a cell above that of the clean face, by r²SCAN+rVV10 and a lone molecule's thermal terms. So it would fill only with more of the inhibitor, or less of that gas."]}}}, "precursor_on_a_full_layer": {"Ru(0001)": {"cell": "1.57 nm², with 142 atoms in the slab and its layer, 2×2 k-points and a cutoff of 540 eV", "not_searched": ["No further reaction was searched, since in the learned potential the precursor reacts freely with the face itself."], "whole_molecule": {"held_by": "bonding of its O to the face's Ru and bonding of its Ru to the face's Ru", "shortest_distances_Å": {"its O to the face's Ru": 1.94}, "height_of_its_Ru_above_the_undisturbed_layer's_highest_heavy_atom_Å": -1.0, "bader_charge_of_the_bound_molecule_e": -1.65, "binding_energy_eV": {"r²SCAN+rVV10": -3.82, "rev-vdW-DF2": -3.28, "optB88-vdW": -3.67, "spread": "0.54 eV (14%)"}, "vibrations": "estimated", "desorption": {"log10_prefactor_per_second_at_250_C": 17.7, "log10_rate_constant_per_second": {"r²SCAN+rVV10": [-27.6, -18.9, -13.1], "rev-vdW-DF2": [-21.2, -13.7, -8.7], "optB88-vdW": [-25.8, -17.5, -11.8], "spread": [6.4, 5.2, 4.4]}}}, "fastest_reaction_by_r²SCAN+rVV10_at_250_C": {"equation": "RuO₄ → its products* (Ru–O parted)", "doubts": ["Some of these results are doubtful; see the notes after them."], "sort": "the reaction of a pose as DFT relaxed it", "reaction_energy_eV": {"r²SCAN+rVV10": -5.19, "rev-vdW-DF2": -4.57, "optB88-vdW": -4.69, "spread": "0.62 eV (12%)"}, "vibrations": "estimated", "notes_on_the_results": {"doubts": ["No barrier was found on the path to its product, so its rate is an upper limit.", "That nothing hinders its way from the gas is the learned potential's finding alone."]}}, "log10_rate_of_the_fastest_reaction_per_site_per_second": {"r²SCAN+rVV10": [4.3, 4.3, 4.2], "rev-vdW-DF2": [4.3, 4.3, 4.2], "optB88-vdW": [4.3, 4.3, 4.2], "spread": [0.0, 0.0, 0.0]}}, "SiO₂": {"note": "These take the layer as given, though r²SCAN+rVV10 doesn't show it to stay at 150 °C.", "cell": "1.45 nm², with 134 atoms in the slab and its layer, 1×1 k-points and a cutoff of 540 eV", "whole_molecule": {"held_by": "no bond or hydrogen bond, going by distances", "shortest_distances_Å": {"its Ru to an inhibitor's N": 3.14}, "height_of_its_Ru_above_the_undisturbed_layer's_highest_heavy_atom_Å": -1.7, "bader_charge_of_the_bound_molecule_e": -0.06, "binding_energy_eV": {"r²SCAN+rVV10": -0.64, "rev-vdW-DF2": -0.51, "optB88-vdW": -0.73, "HSE06-D3(BJ)": -0.69, "spread": "0.22 eV (34%)"}, "vibrations": "estimated", "desorption": {"log10_prefactor_per_second_at_250_C": 15.4, "log10_rate_constant_per_second": {"r²SCAN+rVV10": [9.1, 10.3, 11.1], "rev-vdW-DF2": [10.7, 11.6, 12.2], "optB88-vdW": [8.1, 9.5, 10.4], "HSE06-D3(BJ)": [8.5, 9.8, 10.7], "spread": [2.6, 2.1, 1.8]}}}, "fastest_reaction_by_r²SCAN+rVV10_at_250_C": {"equation": "[C₆H₄N₃]* + RuO₄ → [C₆H₄N₃]O₂RuO₂*, where the inhibitor's group is in square brackets", "doubts": ["Some of these results are doubtful; see the notes after them."], "sort": "an attack across one of the inhibitor's π bonds", "lengths_at_its_top_Å": {"C–O, forming": 1.94}, "barrier_eV": {"r²SCAN+rVV10": 0.73, "rev-vdW-DF2": 0.63, "optB88-vdW": 0.75, "HSE06-D3(BJ)": 0.69, "spread": "0.12 eV (16%)"}, "top_eV": {"r²SCAN+rVV10": 0.09, "rev-vdW-DF2": 0.12, "optB88-vdW": 0.03, "HSE06-D3(BJ)": 0.0, "spread": "0.12 eV"}, "reaction_energy_eV": {"r²SCAN+rVV10": -0.96, "rev-vdW-DF2": -0.7, "optB88-vdW": -0.75, "HSE06-D3(BJ)": -1.76, "spread": "1.06 eV (110%)"}, "vibrations": "calculated and estimated", "log10_prefactor_per_second_at_250_C": 12.0, "notes_on_the_results": {"doubts": ["By r²SCAN+rVV10 at 250 °C its product mostly falls back, so its rate rests on the assumed further step, and would be higher if that is quicker."]}}, "log10_rate_of_the_fastest_reaction_per_site_per_second": {"r²SCAN+rVV10": [-1.8, -3.7, -5.0], "rev-vdW-DF2": [-4.7, -6.1, -7.1], "optB88-vdW": [-4.2, -5.7, -6.7], "HSE06-D3(BJ)": [-0.3, -0.2, 0.0], "spread": [4.4, 5.9, 7.1]}, "other_reactions": [{"equation": "O–H* + RuO₄ → O–RuO₃(OH)*", "r²SCAN+rVV10": {"reaction_energy_eV": 0.64}, "notes_on_the_results": {"doubts": ["At 250 °C its product mostly falls back."]}}]}}, "precursor_on_a_layer_with_one_molecule_missing": {"Ru(0001)": {"cell": "1.57 nm², with 128 atoms in the slab and its layer, 2×2 k-points and a cutoff of 540 eV", "not_searched": ["No further reaction was searched, since in the learned potential the precursor reacts freely with the face itself."], "whole_molecule": {"held_by": "bonding of its O to the face's Ru", "shortest_distances_Å": {"its O to the face's Ru": 1.95}, "height_of_its_Ru_above_the_undisturbed_layer's_highest_heavy_atom_Å": 0.5, "bader_charge_of_the_bound_molecule_e": -1.4, "binding_energy_eV": {"r²SCAN+rVV10": -4.45, "rev-vdW-DF2": -3.89, "optB88-vdW": -4.0, "spread": "0.56 eV (13%)"}, "vibrations": "estimated", "desorption": {"log10_prefactor_per_second_at_250_C": 17.7, "log10_rate_constant_per_second": {"r²SCAN+rVV10": [-35.1, -25.0, -18.2], "rev-vdW-DF2": [-28.5, -19.6, -13.6], "optB88-vdW": [-29.8, -20.7, -14.5], "spread": [6.6, 5.4, 4.6]}}}, "fastest_reaction_by_r²SCAN+rVV10_at_250_C": {"equation": "RuO₄ → its products* (Ru–O parted)", "doubts": ["Some of these results are doubtful; see the notes after them."], "sort": "the reaction of a pose as DFT relaxed it", "reaction_energy_eV": {"r²SCAN+rVV10": -5.5, "rev-vdW-DF2": -4.8, "optB88-vdW": -4.84, "spread": "0.70 eV (13%)"}, "vibrations": "estimated", "notes_on_the_results": {"doubts": ["No barrier was found on the path to its product, so its rate is an upper limit.", "That nothing hinders its way from the gas is the learned potential's finding alone."]}}, "log10_rate_of_the_fastest_reaction_per_site_per_second": {"r²SCAN+rVV10": [4.3, 4.3, 4.2], "rev-vdW-DF2": [4.3, 4.3, 4.2], "optB88-vdW": [4.3, 4.3, 4.2], "spread": [0.0, 0.0, 0.0]}}, "SiO₂": {"note": "These take the layer as given, though r²SCAN+rVV10 doesn't show it to stay at 150 °C.", "cell": "1.45 nm², with 123 atoms in the slab and its layer, 1×1 k-points and a cutoff of 540 eV", "whole_molecule": {"held_by": "no bond or hydrogen bond, going by distances", "shortest_distances_Å": {"its Ru to the face's O": 3.17}, "height_of_its_Ru_above_the_undisturbed_layer's_highest_heavy_atom_Å": -0.7, "bader_charge_of_the_bound_molecule_e": -0.03, "binding_energy_eV": {"r²SCAN+rVV10": -0.49, "rev-vdW-DF2": -0.39, "optB88-vdW": -0.57, "HSE06-D3(BJ)": -0.54, "spread": "0.18 eV (37%)"}, "vibrations": "estimated", "desorption": {"log10_prefactor_per_second_at_250_C": 15.4, "log10_rate_constant_per_second": {"r²SCAN+rVV10": [10.9, 11.7, 12.3], "rev-vdW-DF2": [12.1, 12.8, "at once"], "optB88-vdW": [9.9, 11.0, 11.7], "HSE06-D3(BJ)": [10.3, 11.3, 12.0], "spread": [2.2, 1.8, null]}}}, "fastest_reaction_by_r²SCAN+rVV10_at_250_C": {"equation": "[C₆H₄N₃]* + RuO₄ → [C₆H₄N₃]O₂RuO₂*, where the inhibitor's group is in square brackets", "doubts": ["Its way in between the inhibitors wasn't followed all the way from the gas, and may have a higher point.", "Some of these results are doubtful; see the notes after them."], "sort": "an attack across one of the inhibitor's π bonds", "lengths_at_its_top_Å": {"C–O, forming": 1.95}, "barrier_eV": {"r²SCAN+rVV10": 0.77, "rev-vdW-DF2": 0.65, "optB88-vdW": 0.77, "HSE06-D3(BJ)": 0.71, "spread": "0.12 eV (16%)"}, "top_eV": {"r²SCAN+rVV10": 0.28, "rev-vdW-DF2": 0.27, "optB88-vdW": 0.2, "HSE06-D3(BJ)": 0.18, "spread": "0.10 eV (36%)"}, "reaction_energy_eV": {"r²SCAN+rVV10": -0.87, "rev-vdW-DF2": -0.63, "optB88-vdW": -0.69, "HSE06-D3(BJ)": -1.68, "spread": "1.05 eV (121%)"}, "vibrations": "calculated and estimated", "log10_prefactor_per_second_at_250_C": 12.0, "notes_on_the_results": {"doubts": ["By r²SCAN+rVV10 at 250 °C its product mostly falls back, so its rate rests on the assumed further step, and would be higher if that is quicker.", "Its saddle wasn't followed down to the reactants and the products.", "The search met a form of the layer that lies 0.20 eV below the one that it was given, and its energies count from that."]}}, "log10_rate_of_the_fastest_reaction_per_site_per_second": {"r²SCAN+rVV10": [-3.7, -4.6, -5.7], "rev-vdW-DF2": [-5.6, -6.9, -7.7], "optB88-vdW": [-4.9, -6.3, -7.2], "HSE06-D3(BJ)": [-2.4, -1.9, -1.5], "spread": [3.2, 5.0, 6.2]}, "other_reactions": [{"equation": "O–H* + RuO₄ → O–RuO₃(OH)*", "r²SCAN+rVV10": {"reaction_energy_eV": 0.59}, "notes_on_the_results": {"doubts": ["At 250 °C its product mostly falls back.", "The search met a form of the layer that lies 0.20 eV below the one that it was given, and its energies count from that."]}}], "notes_on_the_results": {"doubts": ["The search met a form of the layer that lies 0.20 eV below the one that it was given, and its energies count from that."]}}}, "comparison": {"about": "These are calculated steps on ideal slabs, and no forecast of whether or where a film grows, even where the methods agree. A rule that we built on such steps called 22 of 50 published cases of selective deposition rightly (44%), where always saying “no selectivity” gets 25. What follows comes from the same states as the rates above. The precursor's uptake is how often an empty site gains it for at least a second. Where the bound molecule stays that long, every collision is assumed to count, less any that a calculated saddle before that state turns back. Otherwise it's the collisions times the chance of its likeliest reaction that leaves its central atom there. It has a range where a product can fall back or carry that atom off, or where the whole molecule, if it ignored its neighbours, would fill most sites but leaves within a second, as the further step that uses that state up takes a second or no time. Where r²SCAN+rVV10 has a by-product leave within that second, its calculated exit is the further step, and gives no range. By our own criterion the inhibitor stays where a lone molecule takes the layer's form within 100 s at 100 Pa, and then can't return to the gas within a second. A form that loses an H to a metal, or an acidic one to a bare metallic nitride's N or a metal's adsorbed O (whose hop to the metal is assumed), stays instead unless it's over 0.2 eV uphill in free energy, with that H adsorbed or gone as H₂ at 0.1 Pa, and always where we lack the H's energy. The layer is then taken to be complete, unless heat removes one of its molecules, or takes one over the top of a scission on a metal (other than a β hydrogen's), within a second, which may only thin it, and the precursor then has no rate. Nor has it where a form that wouldn't last crosses such a top, or loses one of two fragments other than H, sooner than it returns to the gas. Otherwise, where no form stays the surface is taken to be clean, though a few molecules may still break there, and where only another form does, whose layer wasn't calculated, the precursor has no rate. A layer is full by our own cut-off on what a further molecule gains, and a missing molecule's site is as it was before the inhibitor came. Further bonds, cross-links and reactions of a molecule's leftover ligands are left out, and only a few sorts of loss were searched. A form that has given off a by-product is assumed not to return, though on a hydroxylated oxide it might, by taking a neighbouring OH's proton.", "the_inhibitor's_fate": {"Ru(0001)": {"note": "These leave out its decomposition, which has no calculated rate.", "r²SCAN+rVV10": ["stays unless it decomposes", "stays unless it decomposes", "stays unless it decomposes"], "rev-vdW-DF2": ["stays unless it decomposes", "stays unless it decomposes", "stays unless it decomposes"], "optB88-vdW": ["stays unless it decomposes", "stays unless it decomposes", "stays unless it decomposes"]}, "SiO₂": {"r²SCAN+rVV10": ["reacts too slowly to stay", "stays only if its by-product can't return", "stays only if its by-product can't return"], "rev-vdW-DF2": ["stays only if its by-product can't return", "stays only if its by-product can't return", "stays only if its by-product can't return"], "optB88-vdW": ["reacts too slowly to stay", "stays but may not fill its layer", "stays but may not fill its layer"], "HSE06-D3(BJ)": ["reacts too slowly to stay", "stays but may not fill its layer", "stays but may not fill its layer"], "ωB97M-V": ["reacts too slowly to stay", "stays only if its by-product can't return", "stays only if its by-product can't return"]}}, "log10_of_the_precursor's_uptake_on_Ru(0001)_over_that_on_SiO₂": {"without the inhibitor": {"r²SCAN+rVV10": ["11.3 to 23.4", "10.0 to 22.0", "9.1 to 21.1"], "rev-vdW-DF2": ["12.2 to 24.7", "10.7 to 23.1", "9.6 to 21.9"], "optB88-vdW": ["10.1 to 22.2", "9.0 to 21.1", "8.2 to 20.3"], "spread": [2.5, 2.0, 1.6]}}, "at_250_C": {"the inhibitor": "By r²SCAN+rVV10, on Ru(0001) the inhibitor stays unless it decomposes, and on SiO₂ it stays only if its by-product can't return. On Ru(0001) one more molecule would still lower the free energy, by about 0.9 eV, so a real layer is probably denser, and may block better. On Ru(0001) no rate is given for the layer's loss by heat or H₂. On SiO₂ the full layer's free energy is about 0.7 eV a cell above that of the clean face, with its by-product at 0.1 Pa, so it may not fill. The film's own surface is like Ru(0001), so in this model further doses of the inhibitor would fare on the film as they do there.", "without the inhibitor": "By r²SCAN+rVV10, on Ru(0001) the precursor binds by 4.8 eV and stays, and is assumed to be taken up at every collision, which is an upper limit, as any barrier on its way in is left out. On SiO₂ the precursor is taken up by reacting (O–H* + RuO₄ → O–RuO₃(OH)*), at under 10^-10 s⁻¹, or at about 10^-6 s⁻¹ if that product, which can fall back, is used up at once. Its calculated uptake is at least tenfold faster on Ru(0001) by all 3 methods."}}, "run_times": {"about": "Measured hours of all the calculations that this pair draws on, most of which other records share. A card is a GPU.", "programs": ["dft", "dft", "PET-MAD-S 1.6.0", "simple-dftd3 1.7"], "r²SCAN+rVV10": {"core_hours": 1242.59}, "rev-vdW-DF2": {"core_hours": 136.58}, "optB88-vdW": {"core_hours": 117.7}, "HSE06-D3(BJ)": {"core_hours": 3.73, "card_hours": 0.22}, "ωB97M-V": {"core_hours": 1.71, "card_hours": 0.31}, "searches, and other runs": {"core_hours": 425.28, "card_hours": 0.27}}}